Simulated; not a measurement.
{"formula": "NbFeRuSn", "space_group": "F-43m", "property": "Mössbauer parameters", "of": {"nucleus": "119Sn"}, "method": {"name": "r²SCAN", "program": "dft", "known_error": "In our tests its isomer shifts missed 27 measured ones by 0.12 mm/s on average, and its splittings were typically a quarter off, and too large for tin(II)."}, "notes": ["The parameters are for atoms at rest. Velocities are for the γ ray of 23.87 keV. The splitting has the sign of eQVzz, for the excited level's tabulated quadrupole moment Q of −132 mb (Stone, IAEA, INDC(NDS)-0833, 2021).", "The hyperfine field rests on the calculated magnetic order, leaves out its orbital and dipolar parts, and isn't given as a value. At Sb in Pd₂MnSb it was 15% too large (Phys. Rev. C 13, OSTI 7362589).", "The isomer shift is against CaSnO₃ or SnO₂, from the density at the nucleus by a straight line that is fitted to the measured shifts of 27 sites. How well it ranks similar crystals hasn't been tested.", "Spin–orbit coupling is left out, which can move the gradients at and beside Sn. In our tests it moved some heavy elements' by next to nothing, and Bi's in Bi₂Se₃ by over half.", "The gradients are those of the magnetic state, whose order, uneven filling of the orbitals or slight distortion can give a site a gradient or an asymmetry that the structure's symmetry forbids.", "The remaining notes are on the crystal's structure and ground state.", "r²SCAN puts the magnetic metals Cr, Fe and Co too low in energy beside many of their compounds, so one that has been made can seem unstable, most of all where that element is among its competing phases.", "r²SCAN can give a metal moments that are too large, or that the real one lacks, and can choose the wrong order."], "caution": "The crystal's structure or ground state is in some doubt; see the notes after the results.", "values": {"sites": {"Sn": {"isomer_shift_mm_per_s": 1.18, "quadrupole_splitting_mm_per_s": -0.11, "Vzz_1e21_V_per_m2": 1.32, "asymmetry": 0, "Vzz_axis": "along ⟨100⟩", "contact_hyperfine_field_T": null}}}, "structure": {"cell": {"a": 6.3}, "sites": [["Nb", "4a", 0, 0, 0], ["Fe", "4c", 0.25, 0.25, 0.25], ["Ru", "4d", 0.75, 0.75, 0.75], ["Sn", "4b", 0.5, 0.5, 0.5]], "relaxed_in": "r²SCAN", "starting_structure": "a calculated one from the Open Quantum Materials Database"}, "ground_state": {"method": "r²SCAN", "program": "dft", "energy_above_hull_meV_per_atom": 74, "magnetic_order": "antiferromagnetic"}, "notes_on_the_results": {"notes": ["At Sn the calculation gives a contact hyperfine field of zero.", "By Löwdin's projections, Sn's valence shell holds 1.24 s and 3.06 p electrons, of which the p orbital along the axis of Vzz holds 1.02 electrons, and the two across it 1.02 each on average. These counts move charge from anions to cations, so they compare only between sites with like neighbours, and to about 0.03 electron. In our tests an imbalance of under 0.2 electron followed the gradient poorly. In a few test crystals an s electron was worth about +3.6 mm/s of shift, and a p electron −0.4.", "The structure's symmetry would allow no gradient at Sn, but the magnetic order, or a distortion too slight to be shown, breaks that symmetry.", "The remaining notes are on the crystal's structure and ground state.", "In its magnetic order, a distortion strains the crystal by up to 1.3%, which is averaged out in the structure that is given."]}, "run_times": {"this_property": ["r²SCAN single point with electric field gradients, 2 runs (8 atoms, spin-polarised): 37 s (1,400 k-points) and 60 s (3,042 k-points) on 16 vCPUs (Intel Xeon).", "r²SCAN single point (8 atoms, 720 k-points, spin-polarised): 1.8 min on 4 vCPUs (Intel Xeon).", "Together these used 33 vCPU-minutes."]}}